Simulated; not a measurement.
{"film": "amorphous In–Zn oxide (In:Zn = 1:2)", "defect": "one added H", "series": "Added H atoms in amorphous In–Zn oxide (In:Zn = 1:2), from site to site", "method": "Plane-wave PAW DFT in our DFT code, at the one k-point (¼, ¼, ¼) and at the film's own fixed lattice. r²SCAN found the structures, with the middle of a smooth cutoff at 330 eV in the searches and then at 540 eV. HSE06, DD-PBE0 and HISS are single points at those structures, at 510 eV. DD-PBE0 has 1/ε∞ = 0.249 of exact exchange, by the film's calculated ε∞, and HISS is a double range-separated hybrid. An even number of electrons was relaxed without spin, and then tested for a lower magnetic state in r²SCAN, but in the hybrids only at saddles with a narrow gap. \"HSE06, relaxed\" is no single point, but has each structure converged again in HSE06. At each charge DFT relaxed starting structures about the site, and for a full shell that stayed there a learned potential proposed more. The lowest form at the site was taken, which needn't be the lowest in the cell. Where hops were searched, it then settled, step by step, into any lower minimum that it reaches with its electrons kept, either over less than 0.2 eV or, if that minimum is no hop away, by a way no higher than its lowest hop. Values are for the settled form unless they say otherwise. H was searched throughout one sphere, of radius 3.5 Å about an O, so its forms lie at different places. At +1 it's a hydroxyl. At −1 it was searched as H⁻ on metal, and separately as a hydroxyl beside two electrons that metals trap within 4.2 Å of the H, and a level takes the lower of those in each method unless it says otherwise. That second search mostly began by drawing two metals together as the O between them made way. It had no learned potential, hops or settling, so how fast its form arises is unknown, and charge 0 wasn't started from it. A formation energy has the Fermi level at the conduction edge, counts O from ½O₂ and H from ½H₂ at rest, and has Kumagai and Oba's correction for a charge's images. A level (q/q′) is the Fermi level at which those charges tie. Levels are counted from the same method's conduction edge in the perfect cell, with its atoms at rest, so a negative one is in the gap and a positive one in the band. That edge is at Γ, from a 2×2×2 mesh. Electrons that spread over more than a quarter of the atoms are the band's, and give no value. Atoms' shares and charges, lengths and harmonic wavenumbers are r²SCAN's. A free energy adds the ideal gas and three modes for each atom that comes or goes, and no other change in the film's vibrations or edges. To see whether the glass itself had relaxed, each full shell's form was undone, with any missing O put back in the best of up to 25 holes. A form one hop away wasn't, and may include such a gain. It's the end of one of the lowest few hops, and others may end lower. In, Ga and Zn count as bonded to O within 2.65, 2.35 and 2.5 Å, and to H within 2.45, 2.2 and 2.25. A bond to O is broken or made if it passes that by 0.15 Å on both sides. Coordinates are in Å from the O, the vacant site, the H or the middle of two H.", "film's_making": "The film is modelled by 7 cubic, periodic and stoichiometric cells of 156 atoms, with no surface and no hydrogen of their own. A learned potential cooled each from a melt, at 10 K/ps from 1,900 to 700 K, at no pressure. 1 more of this film's cells was dropped for beginning to crystallise. r²SCAN relaxed the cells to zero pressure, though a cube keeps a shear stress of about 1 GPa, and aged them: it put a vacancy (neutral, and +2) or a proton at each O, or a hydride beside each metal atom, relaxed, undid that and relaxed again, and kept any form that was over 0.04 eV lower with no O–O or metal–metal bond. A wider search can still find lower ones. A sputtered or ALD film isn't made so, and its structure may differ.", "known_errors": "At 34 sites r²SCAN's search was repeated with twice the effort and another seed. Of their 60 forms, 49 kept their energy within 0.05 eV. Seven came out lower, by up to 0.4 eV (about 30% of r²SCAN's gap), and four higher, by up to 0.75. Forms in five compositions were relaxed again in cells eight times as large, in r²SCAN at the lower cutoff and with no new search. Some bare vacancies then gave their electrons to the band, and fell by 0.4 to 1.5 eV (30% of r²SCAN's gap or more), so the small cell can hold forms that a film wouldn't. They were all three neutral ones whose filled level lay within 0.3 eV of the conduction edge, three of 13 from there to 0.7, and seven of nine at +1 within 0.6, but none of 13 deeper forms. With electrons kept at the defect, 39 levels moved by 0.05 eV (root mean square; 4% of that gap), and 81 formation energies by 0.06, but 20 others, in which more than five atoms move over 0.5 Å, by 0.18 (15%). At the same structures, 16 r²SCAN levels differed in VASP by 0.04 eV, and 40 formation energies by 0.07 (root mean squares; 3 and 5% of the gap). From each method's conduction edge, 29 levels lay on average 0.57 eV higher in r²SCAN than in the RPA with G₀W₀'s edge, and 0.40 higher in HSE06 (19 and 14% of G₀W₀'s gap). DD-PBE0's and HISS's differed from the RPA's by 2 and 5% of it (root mean squares), though their gaps are 17% wider. Those tests were made before the hydroxyl was searched at −1. With about twice the starts its energy stayed within 0.05 eV at 17 of 24 sites, fell at six, by up to 0.3 eV (about 25% of r²SCAN's gap), and rose at one, by 0.4. A site then also starts from the whole cell's other minima, which lowered about one in eight, by a median of 0.3 eV and up to 1.2. Others may be missed by as much. In cells eight times as large, 20 forms with two electrons trapped beside one H were relaxed again too. Five of the nine whose filled level lay over r²SCAN's conduction edge or within 0.3 eV of it gave them to the band, but none of 11 deeper ones. With their electrons kept, their levels moved by 0.05 eV (root mean square; 3% of r²SCAN's gap). With the hydroxyl, 13 r²SCAN levels differed in VASP by 0.02 eV (2% of the gap), and 11 lay on average 0.57 eV over the RPA's, HSE06's 0.36 over, DD-PBE0's 0.04 under and HISS's 0.06 over (19, 12, 1 and 2% of G₀W₀'s gap). The correction for images puts its whole charge at the H, which by a model of two point charges lowers its level by about 0.02 eV.", "lab_check": "We found no measured thermodynamic level or formation energy of this defect in an amorphous film, so those and their trends with composition are unchecked. r²SCAN and HSE06 make H a shallow donor in crystalline ZnO, In₂O₃ and β-Ga₂O₃, as H or muonium is observed to be, while DD-PBE0 and HISS put its (+1/−1) level 0.3 eV under β-Ga₂O₃'s conduction edge. In dense amorphous InGaZnO₄ each method makes the lowest H⁺ stabler than the lowest H⁻ up to the conduction edge, in all eight cells, and in HSE06 no neutral atom was stable at any of 58 sites, as measured carriers and muons imply. A hydroxyl beside two trapped electrons, which was searched after that check, is stabler than the cell's lowest H⁺ at the edge in one of them in DD-PBE0 and HISS, and in none in r²SCAN or HSE06. With no bar set, H⁻'s filled level there (at the 50 or so sites where it stood out from the valence band) was on average 27% shallower in HSE06 than a measured state that grows with H but may be OH's, and 3 to 6% deeper in HISS and DD-PBE0. Five of hydrogen's harmonic wavenumbers in crystalline ZnO and In₂O₃ were 5.3% from measured ones in r²SCAN (root mean square, with the stretches' anharmonicity taken out), which just misses our bar of 5%. HSE06's gap of amorphous InGaZnO₄ is 21% under measured ones, and DD-PBE0's and HISS's are 8 to 9% over.", "cell": {"atoms": "In24 Zn48 O84", "side_Å": 12.48, "film's_density_g/cm³": 6.17}, "site": "cell 5, site 111, an O that was chosen at random, apart from its cell's others", "cell's_gap_eV": {"r²SCAN": 0.97, "HSE06": 2.05, "DD-PBE0": 2.73, "HISS": 2.95, "HSE06, relaxed": 2.1}, "calculated_static_permittivity_in_the_correction": 14.1, "charges": [{"charge": "+1", "starting_structures": "52, of which 12 went to another place or bonding", "hydrogen_is": "a hydroxyl", "hydrogen": [{"nearest_O_Å": 1.031, "next_O_Å": 1.48, "between_those_O_Å": 2.51, "nearest_O's_metals": "Zn at 1.92 Å (4 O), Zn at 2.02 Å (4 O), In at 2.34 Å (6 O)", "Bader_charge_e": 0.62}], "from_the_chosen_site_Å": 0.82, "film's_change": {"furthest_move": "O by 1.09 Å", "move_over_0.5_Å": "4 O and 2 Zn", "bonds_broken": "5 Zn–O", "bonds_made": "1 In–O and 3 Zn–O"}, "atoms_within_3.5_Å_xyz": "H 0.00 0.00 0.00; O -0.85 -0.55 -0.19; O 1.19 0.78 0.42; Zn -1.42 -0.69 1.63; Zn 0.08 -2.34 -0.37; Zn 1.70 1.05 -1.43; O 0.01 1.09 -2.32; In -1.85 1.29 -1.23; Zn 2.28 -0.54 1.34; In 0.41 2.14 1.73; O -1.61 2.25 0.72; O 1.67 -2.30 0.71; O -0.74 0.86 2.93; O 2.72 -0.50 -1.94; O -0.53 -2.07 2.66; In -0.46 -0.99 -3.28; O 0.33 -2.64 -2.25", "H's_wavenumbers_cm⁻¹": [2452, 1286, 1231], "formation_energy_eV": {"r²SCAN": -1.03, "HSE06": -0.91, "DD-PBE0": -0.61, "HISS": -0.73, "HSE06, relaxed": -0.87}, "of_which_the_images'_correction_in_r²SCAN_eV": 0.1}, {"charge": "0", "searched_without": "any start from the hydroxyl beside trapped electrons, which with one electron may be a form too, and the lowest", "starting_structures": "2, of which 1 gave electrons to the conduction band", "hydrogen_is": "H on metal", "hydrogen": [{"nearest_O_Å": 2.171, "its_metals": "Zn at 1.70 Å (4 O), In at 1.96 Å (4 O)", "Bader_charge_e": -0.26}], "from_the_chosen_site_Å": 2.67, "film's_change": {"furthest_move": "O by 0.85 Å", "move_over_0.5_Å": "1 O", "bonds_broken": "2 Zn–O", "bonds_made": "2 Zn–O"}, "formation_energy_eV": {"r²SCAN": 2.0, "HSE06": 2.37, "DD-PBE0": 2.38, "HISS": 2.52}}, {"charge": "−1", "searched_as": "H⁻ on metal", "starting_structures": "45, of which 13 gave electrons to the conduction band and 1 went to another place or bonding", "hydrogen_is": "H on metal", "hydrogen": [{"nearest_O_Å": 2.296, "its_metals": "In at 1.83 Å (4 O), Zn at 1.87 Å (4 O), Zn at 2.09 Å (4 O)", "Bader_charge_e": -0.45}], "from_the_chosen_site_Å": 2.75, "film's_change": {"furthest_move": "O by 1.03 Å", "move_over_0.5_Å": "1 O", "bonds_broken": "1 Zn–O", "bonds_made": "1 Zn–O"}, "atoms_within_3.5_Å_xyz": "H 0.00 0.00 0.00; In -0.76 -1.57 -0.55; Zn 0.85 0.20 1.65; Zn -0.06 1.95 -0.76; O -0.06 1.94 1.23; O 1.11 -1.75 -1.48; O 2.30 -0.89 0.94; O -2.56 -0.62 0.16; O -1.41 1.23 -2.03; O -0.92 -0.68 2.54; O 1.90 1.80 -1.05; In 2.61 -0.22 -1.13; In -2.09 1.00 1.69; O -0.05 -3.12 0.64; Zn -2.89 -0.04 -1.68; Zn 2.05 -2.77 0.10", "H's_wavenumbers_cm⁻¹": [1544, 818, 722], "highest_filled_Kohn–Sham_level_with_over_8%_on_H,_where_near_or_over_the_valence_edge_eV": {"r²SCAN": -0.37, "HSE06": -1.25, "DD-PBE0": -1.92, "HISS": -2.0, "HSE06, relaxed": -1.29}, "formation_energy_eV": {"r²SCAN": 1.62, "HSE06": 1.48, "DD-PBE0": 1.18, "HISS": 1.1, "HSE06, relaxed": 1.45}, "of_which_the_images'_correction_in_r²SCAN_eV": 0.11, "to_add_for_a_free_energy_eV": {"for its H, against 0.05 bar of H₂": {"100 °C": 0.31}}}, {"charge": "−1", "searched_as": "a hydroxyl beside two trapped electrons", "starting_structures": "96, of which 74 gave electrons to the conduction band, 2 went to another place or bonding and 2 trapped their charge elsewhere in the film", "hydrogen_is": "a hydroxyl", "hydrogen": [{"nearest_O_Å": 1.0, "next_O_Å": 1.71, "between_those_O_Å": 2.71, "nearest_O's_metals": "Zn at 1.96 Å (4 O), Zn at 2.18 Å (5 O), In at 2.28 Å (6 O)", "Bader_charge_e": 0.63}], "trapped_electrons": {"of_the_highest_filled_level": "In with 3 O has 22% (and gains 0.71 e), Zn with 3 O has 12% (and gains 0.27 e)", "closest_of_those_metals": "In–Zn at 2.56 Å, against 3.33 in the perfect film"}, "from_the_chosen_site_Å": 2.42, "film's_change": {"furthest_move": "In by 1.85 Å", "move_over_0.5_Å": "1 In, 2 Zn and 2 O", "bonds_broken": "1 In–O and 4 Zn–O", "bonds_made": "3 Zn–O"}, "atoms_within_3.5_Å_xyz": "H 0.00 0.00 0.00; O -0.64 0.76 -0.14; O 1.08 -1.30 0.26; Zn -0.87 1.26 -2.02; O 0.99 0.77 2.28; Zn -2.62 0.35 0.65; In -0.20 2.40 1.37; Zn 1.57 -1.14 2.07; O 0.44 -1.70 -2.41; In 2.26 -1.57 -1.45; In 0.15 -3.18 0.24; O 2.60 0.69 -1.80; O -1.74 -2.70 -0.55; Zn -2.24 -1.47 -2.01; Zn 1.88 2.47 -1.34; O 1.74 2.90 0.55; Zn 2.75 1.48 1.41", "H's_wavenumbers_cm⁻¹": [3023, 1106, 1014], "trapped_electrons'_Kohn–Sham_level_eV": {"r²SCAN": 0.24, "HSE06": -0.23, "DD-PBE0": -0.85, "HISS": -0.62, "HSE06, relaxed": -0.39}, "formation_energy_eV": {"r²SCAN": 1.17, "HSE06": 0.97, "DD-PBE0": 0.69, "HISS": 0.69, "HSE06, relaxed": 0.93}, "of_which_the_images'_correction_in_r²SCAN_eV": 0.07, "to_add_for_a_free_energy_eV": {"for its H, against 0.05 bar of H₂": {"100 °C": 0.44}}, "relaxed_at_+1,_in_r²SCAN_at_the_lower_cutoff": {"over_the_form_given_at_+1_eV": 1.12, "film's_furthest_atom_from_its_first_place_Å": 1.8}}], "level_(+1/−1)_from_the_conduction_edge_eV": {"r²SCAN": 1.1, "HSE06": 0.94, "DD-PBE0": 0.65, "HISS": 0.71, "HSE06, relaxed": 0.9}, "that_level_with_each_form_at_−1_eV": {"searched as H⁻ on metal": {"r²SCAN": 1.32, "HSE06": 1.19, "DD-PBE0": 0.89, "HISS": 0.92, "HSE06, relaxed": 1.16}, "searched as a hydroxyl beside two trapped electrons": {"r²SCAN": 1.1, "HSE06": 0.94, "DD-PBE0": 0.65, "HISS": 0.71, "HSE06, relaxed": 0.9}}, "stable_charge_at_the_conduction_edge,_before_any_hop": {"r²SCAN": "+1", "HSE06": "+1", "DD-PBE0": "+1", "HISS": "+1", "HSE06, relaxed": "+1"}, "those_methods_agree_on_it": true, "notes": ["At charge +1, the film doesn't go back once the defect is undone, but in r²SCAN stays 0.24 eV over where it began.", "At charge 0, in relaxed HSE06, the electrons lie in the conduction band, so there is no value.", "At charge 0, the program warns of unconfirmed_state in HSE06, DD-PBE0 and HISS.", "At charge 0, the program warns of gap_may_close in relaxed HSE06.", "At charge 0, relaxing in HSE06 led to another structure, with a move of 1.1 Å, so that has no value.", "In the second form at −1, in r²SCAN and HSE06, the highest filled level lies over the conduction edge or within 0.3 eV of it, so in a larger cell the band may take its electrons.", "In the second form at −1, the film doesn't go back once the defect is undone, but in r²SCAN stays 1.48 eV over where it began."], "note_on_the_runs": "A run of rough relaxations has up to four, with the time of all and the steps of the longest.", "run_times": ["rough r²SCAN relaxations of a search, in our DFT code, 29 runs (156 to 157 atoms): 40 to 384 s each on 8 vCPUs (AMD EPYC).", "relaxations with a learned potential, and not DFT, 2 runs (157 atoms): 5 to 6 s each on one shared H100.", "rough r²SCAN relaxations of a search, in our DFT code, 29 runs (156 to 157 atoms): 106 to 1,969 s each on 4 vCPUs (AMD EPYC, Intel Xeon).", "r²SCAN relaxation and single point, in our DFT code, 6 runs (156 to 157 atoms): 130 to 527 s each on 8 vCPUs (AMD EPYC, Intel Xeon).", "single points in HSE06, DD-PBE0, HISS, with the search for lower states, in our DFT code, 3 runs (157 atoms): 40 to 58 s each on one H100.", "HSE06 relaxation and single point, in our DFT code, 3 runs (157 atoms): 21 to 23 s each on one H100.", "r²SCAN force constants by finite differences, in our DFT code, 3 runs (157 atoms): 170 to 631 s each on 8 vCPUs (AMD EPYC, Intel Xeon).", "single points in HSE06, DD-PBE0, HISS, with the search for lower states, in our DFT code (157 atoms): 6,392 s on 16 vCPUs (AMD EPYC).", "HSE06 relaxation and single point, in our DFT code (157 atoms): 1,854 s on 16 vCPUs (AMD EPYC).", "the molecule H₂ in each method, in our DFT code (2 atoms): 80 s on one H200.", "r²SCAN relaxation and single point, in our DFT code (156 atoms): 11 s on one H200.", "single points in HSE06, DD-PBE0, HISS, with the search for lower states, in our DFT code (156 atoms): 35 s on one H200.", "HSE06 relaxation and single point, in our DFT code (156 atoms): 19 s on one H200.", "single points in r²SCAN, HSE06, DD-PBE0, HISS, with the search for lower states, in our DFT code (156 atoms): 94 s on one H200.", "single points in HSE06, with the search for lower states, in our DFT code (156 atoms): 32 s on one H200."]}